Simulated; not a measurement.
{"material": "amorphous Hf₆₇Y₁₉Zr₁₄ oxynitride with 47% N", "family": "amorphous high-κ oxides", "design": {"base": "Hf", "second": "Zr", "second_percent": 14, "third": "Y", "third_percent": 19, "fourth": null, "fourth_percent": 0, "nitrogen": 47}, "nominal_atomic_percent": {"Hf": 26.35, "N": 28.51, "O": 32.15, "Y": 7.47, "Zr": 5.51}, "method": "One cell of this glass, which learned potentials quenched from the melt and DFT then relaxed. One cell's values scatter about the glass's. Springs kept the hot anions from pairing. So fast a quench leaves more disorder than a real glass has, and the composition may really crystallise or unmix. VASP then calculated the cells in r²SCAN+rVV10 at one k-point, without spin. A cell counts as relaxed if no force is over 0.15 eV/Å. A learned potential proposes how the ions follow a strain or a field, and directions in which it slides are pinned. That can leave one cell's modulus a fifth too high. The moduli are Voigt's averages, an upper bound. Neighbours are counted within 1.32 times the cation's usual distance to its three nearest anions, and their means are over the cations. The mean bond length averages each kind of bond's median. The formation energy is from the elements' crystals and molecules, whose runs had their own cutoff and k-meshes, with no correction. The electrons' responses are plain r²SCAN's. The spectrum is of independent electrons on a finer mesh, with the empty bands raised by HSE06's shift. Tauc's line is fitted where α is 30,000 to 200,000 per cm, and no gap is given where it ends well below the cells' lowest transitions. The index is at 633 nm, from ε∞ in a finite field, with that spectrum's dispersion.", "check_against_measurements": {"summary": "Against measurements on dense films and bulk glasses of oxides and oxynitrides, this method's mean error, and its root-mean-square error in a change, were: density 1% low and 5% (45 cases); Young's modulus 18% low and 21% (29 cases); index 1% high and 3% (34 cases); dielectric constant κ 3% low and 37% (76 cases); Tauc gap 13% low and 23% (31 cases, and 1 with no value). Over amorphous materials of all sorts, they were 1% high and 2% for 50 bond lengths, and 1% high and 13% for 53 coordination numbers. No formation energy or thermal conductivity was compared.", "properties": {"density": {"bar": "met", "least_change_taken_as_resolved": "12%"}, "Young's modulus": {"bar": "missed, with an error in a change of 21% (23% among films), against a bar of 11% and 64% for predicting no change", "least_change_taken_as_resolved": "26%"}, "refractive index": {"bar": "missed, with an error in a change of 4.1% among films, against a bar of 3.5% and 19% for predicting no change", "least_change_taken_as_resolved": "7%"}, "dielectric constant κ": {"bar": "missed, with an error in a change of 37% (45% among films), against a bar of 15% and 90% for predicting no change", "least_change_taken_as_resolved": "57%"}, "Tauc gap": {"bar": "missed, with an error in a change of 23%, against a bar of 9% and 39% for predicting no change", "least_change_taken_as_resolved": "26%"}, "mean bond length": {"bar": "missed, with an error in a change of 2.7% among films, against a bar of 2% and 22% for predicting no change", "least_change_taken_as_resolved": "4%"}, "mean coordination number": {"bar": "missed, with an error in a change of 13% (15% among films), against a bar of 10% and 69% for predicting no change", "least_change_taken_as_resolved": "17%"}}}, "atoms_in_the_cell": {"Hf": 26, "N": 28, "O": 32, "Y": 8, "Zr": 5}, "density_g_per_cm3": 8.48, "youngs_modulus_gpa": 165.161, "mean_coordination": 5.949, "mean_bond_length_angstrom": 2.174, "formation_energy_ev_per_atom": -2.799, "bulk_modulus_gpa": 148.609, "shear_modulus_gpa": 62.81, "failures": [], "structure_from_the_learned_potential": {"cubic_cell_side_angstrom": 10.957, "positions_angstrom": {"Hf": [[2.723, 4.478, 3.773], [3.974, 4.12, 0.817], [6.275, 4.82, 3.505], [0.852, 9.226, 3.431], [0.31, 6.624, 1.474], [0.06, 0.477, 1.133], [3.126, 1.131, 2.767], [10.733, 8.839, 9.983], [2.356, 5.953, 9.454], [0.607, 3.504, 1.249], [6.56, 8.154, 4.885], [4.051, 2.62, 8.295], [4.218, 5.344, 6.581], [2.163, 10.472, 8.618], [4.523, 8.356, 7.748], [5.739, 9.536, 10.755], [8.774, 2.648, 3.572], [3.904, 10.352, 5.272], [9.897, 8.651, 6.936], [9.642, 5.736, 9.577], [8.217, 4.117, 0.865], [8.983, 3.347, 6.568], [1.116, 3.098, 9.046], [2.562, 9.016, 0.574], [1.037, 1.689, 5.994], [6.277, 1.696, 0.397]], "N": [[2.133, 1.474, 7.994], [0.465, 5.132, 8.687], [2.99, 6.955, 7.772], [5.459, 3.997, 7.571], [0.237, 2.053, 10.563], [1.342, 7.424, 10.629], [7.598, 5.414, 10.34], [7.933, 2.549, 10.473], [10.139, 10.277, 2.634], [8.576, 4.853, 7.933], [0.079, 9.43, 5.359], [4.476, 8.474, 1.167], [5.972, 4.255, 1.463], [2.686, 3.012, 2.204], [5.506, 6.987, 6.493], [10.357, 2.257, 2.249], [0.605, 9.251, 8.101], [2.717, 8.756, 4.495], [9.592, 10.426, 10.8], [3.126, 9.666, 7.019], [1.925, 10.601, 1.988], [4.643, 4.265, 4.725], [10.231, 4.956, 0.492], [8.297, 7.626, 5.898], [6.061, 6.816, 3.367], [7.673, 3.904, 5.025], [2.76, 4.19, 7.852], [7.729, 2.122, 7.662]], "O": [[6.991, 10.698, 1.055], [0.977, 5.07, 2.661], [8.49, 4.722, 2.834], [7.154, 8.26, 0.409], [10.659, 2.498, 7.644], [4.713, 0.904, 1.555], [4.165, 5.76, 10.518], [4.865, 1.208, 7.082], [5.077, 9.374, 3.835], [7.715, 9.395, 3.554], [9.357, 7.646, 8.796], [3.708, 5.649, 2.362], [1.753, 3.351, 5.32], [10.402, 4.499, 5.542], [2.132, 4.125, 10.666], [6.195, 8.631, 8.902], [1.261, 10.272, 10.482], [8.764, 10.32, 7.155], [1.953, 7.829, 2.175], [6.023, 0.379, 9.764], [10.57, 7.479, 3.191], [5.697, 9.645, 6.266], [4.649, 1.086, 4.238], [7.386, 2.162, 2.201], [2.465, 5.952, 5.306], [3.72, 9.503, 9.714], [7.558, 1.16, 4.614], [4.797, 2.81, 10.237], [10.083, 1.767, 5.164], [0.098, 6.905, 6.335], [9.783, 7.776, 0.605], [2.199, 0.64, 4.735]], "Y": [[9.451, 6.146, 4.558], [6.712, 0.029, 7.714], [9.216, 10.624, 4.74], [9.394, 1.277, 9.303], [6.317, 0.157, 3.116], [7.347, 6.827, 7.788], [5.965, 6.5, 0.691], [5.937, 2.548, 5.675]], "Zr": [[8.666, 9.345, 1.432], [3.98, 7.717, 3.029], [1.798, 8.17, 6.244], [1.038, 5.076, 6.633], [7.076, 3.74, 8.897]]}}, "structure_relaxed_by_dft": {"cubic_cell_side_angstrom": 10.954, "positions_angstrom": {"Hf": [[2.713, 4.474, 3.772], [3.971, 4.104, 0.805], [6.27, 4.809, 3.5], [0.859, 9.245, 3.437], [0.316, 6.638, 1.477], [0.059, 0.483, 1.132], [3.127, 1.136, 2.768], [10.722, 8.839, 9.978], [2.347, 5.953, 9.456], [0.622, 3.513, 1.243], [6.539, 8.143, 4.91], [4.06, 2.627, 8.283], [4.215, 5.338, 6.57], [2.159, 10.482, 8.634], [4.52, 8.361, 7.776], [5.755, 9.533, 10.77], [8.781, 2.639, 3.56], [3.902, 10.366, 5.291], [9.89, 8.652, 6.934], [9.661, 5.747, 9.573], [8.237, 4.133, 0.863], [8.978, 3.352, 6.55], [1.115, 3.079, 9.033], [2.57, 9.022, 0.571], [1.027, 1.664, 5.979], [6.296, 1.695, 0.403]], "N": [[2.13, 1.476, 7.964], [0.478, 5.125, 8.676], [2.989, 6.96, 7.779], [5.459, 3.984, 7.559], [0.23, 2.043, 10.539], [1.341, 7.426, 10.625], [7.609, 5.429, 10.328], [7.944, 2.568, 10.474], [10.144, 10.299, 2.655], [8.588, 4.84, 7.937], [0.094, 9.449, 5.373], [4.483, 8.486, 1.183], [5.983, 4.247, 1.453], [2.671, 3.015, 2.198], [5.509, 6.984, 6.52], [10.338, 2.27, 2.215], [0.606, 9.251, 8.109], [2.72, 8.745, 4.512], [9.577, 10.424, 10.807], [3.12, 9.671, 7.033], [1.924, 10.606, 1.981], [4.632, 4.258, 4.719], [10.239, 4.973, 0.497], [8.295, 7.633, 5.896], [6.055, 6.809, 3.375], [7.653, 3.9, 5.018], [2.76, 4.182, 7.828], [7.726, 2.117, 7.658]], "O": [[6.998, 10.699, 1.066], [0.974, 5.081, 2.66], [8.484, 4.721, 2.84], [7.155, 8.256, 0.462], [10.68, 2.528, 7.597], [4.707, 0.915, 1.542], [4.16, 5.742, 10.502], [4.851, 1.193, 7.065], [5.071, 9.368, 3.861], [7.706, 9.382, 3.562], [9.374, 7.646, 8.785], [3.703, 5.639, 2.34], [1.736, 3.337, 5.303], [10.387, 4.502, 5.499], [2.14, 4.088, 10.649], [6.188, 8.564, 8.951], [1.243, 10.263, 10.491], [8.768, 10.324, 7.158], [1.953, 7.855, 2.174], [6.081, 0.37, 9.759], [10.547, 7.511, 3.18], [5.688, 9.624, 6.286], [4.653, 1.092, 4.235], [7.385, 2.157, 2.202], [2.457, 5.932, 5.31], [3.732, 9.522, 9.727], [7.545, 1.152, 4.611], [4.807, 2.795, 10.221], [10.075, 1.766, 5.139], [0.093, 6.907, 6.329], [9.787, 7.775, 0.599], [2.194, 0.623, 4.712]], "Y": [[9.446, 6.161, 4.537], [6.711, 0.041, 7.696], [9.198, 10.616, 4.748], [9.37, 1.257, 9.299], [6.305, 0.143, 3.111], [7.344, 6.812, 7.81], [5.945, 6.492, 0.681], [5.928, 2.542, 5.66]], "Zr": [[8.661, 9.332, 1.459], [3.976, 7.709, 3.041], [1.792, 8.183, 6.263], [1.014, 5.064, 6.613], [7.077, 3.733, 8.889]]}}, "run_times": ["melt and quench on the learned potential PET-MAD-S 1.6 (with VASP's single points, to correct its pressure), 6 runs (99 to 104 atoms): 5,415 to 11,522 s each on 4 vCPUs (AMD EPYC).", "r²SCAN+rVV10 relaxation in VASP, 6 runs (99 to 104 atoms): 284 to 836 s each on 16 vCPUs (AMD EPYC, Intel Xeon).", "r²SCAN response to a field in VASP, 4 runs (99 to 104 atoms): 2,170 to 4,994 s each on 16 vCPUs (AMD EPYC).", "r²SCAN+rVV10 force constants in VASP, 4 runs (99 to 104 atoms): 418 to 978 s each on 16 vCPUs (AMD EPYC, Intel Xeon).", "r²SCAN+rVV10 elastic constants in VASP, 6 runs (99 to 104 atoms): 851 to 1,428 s each on 16 vCPUs (AMD EPYC, Intel Xeon).", "HSE06 levels in VASP, 4 runs (99 to 104 atoms): 345 to 526 s each on 16 vCPUs (AMD EPYC).", "r²SCAN optical spectrum in VASP, 4 runs (99 to 104 atoms): 1,029 to 1,290 s each on 16 vCPUs (AMD EPYC)."]}